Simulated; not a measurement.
{"formula": "FrUS2", "space_group": "P6_3/mmc", "property": "relaxed structure and formation energy", "method": {"name": "r²SCAN+rVV10", "program": "dft", "known_error": "On compounds of Pa to Cm in our tests, with or without rVV10, it missed over 50 measured formation enthalpies by 0.07 to 0.08 eV per atom and 147 volumes by 2.2% on average."}, "notes": ["DFT took every step of the relaxation. No distortion of lower symmetry was looked for, except any that an order of spins or orbitals brings, so the crystal may be unstable against one.", "A partly filled 5f shell has several states in r²SCAN, and a calculation can end in one that is up to 0.1 eV per atom above the lowest, with another gap and another ranking of the magnetic orders. In our tests, r²SCAN's volumes for metals with moments on uranium ran from 4% too small to 7% too large.", "The moments on uranium are the spins alone, without the orbital moment, which opposes the spin and is usually as large or larger. The real moments on uranium, and their order, may be quite different, and in many such metals they vanish.", "Francium and uranium have no stable isotopes, so this crystal is radioactive.", "r²SCAN+rVV10 can give a metal moments that are too large, or that the real one lacks, and can choose the wrong order."], "caution": "Some of these results are doubtful; see the notes after them.", "structure": {"cell": {"a": 4.155, "c": 16.454}, "sites": [["Fr", "2c", "1/3", "2/3", 0.25], ["U", "2a", 0, 0, 0], ["S", "4f", "1/3", "2/3", 0.5916]], "relaxed_in": "r²SCAN+rVV10", "before_relaxation": {"source": "a guess, made by putting other elements into another crystal's structure, with its cell estimated from like compounds, by learned potentials and a fit to DFT's volumes", "space_group": "P6_3/mmc", "cell": {"a": 4.17, "c": 16.507}, "sites": [["Fr", "2c", "1/3", "2/3", 0.25], ["U", "2a", 0, 0, 0], ["S", "4f", "1/3", "2/3", 0.5929]]}}, "values": {"formation_energy_eV_per_atom": -1.721, "band_gap_eV": 0.0, "states_at_fermi_level_per_eV_per_atom": 0.18, "unenhanced_sommerfeld_coefficient_mJ_per_K2_per_mol_of_atoms": 0.42, "density_g_per_cm3": 7.09, "volume_Å3_per_atom": 30.75, "magnetic_order": "ferromagnetic", "kind_of_order_is_decided_in_this_method": false, "net_moment_μB_per_formula_unit": 3.0, "dimensions_of_bonding": 3, "is_polar": false, "nearest_neighbours_Å": {"U–S": 2.83, "Fr–S": 3.54}, "neighbours": {"Fr": "6 S at 3.54 Å [distorted FrS₆ trigonal prism]", "U": "6 S at 2.83 Å [US₆ octahedron, angles 86 to 94°]", "S": "3 U at 2.83 Å and 3 Fr at 3.54 Å"}}, "notes_on_the_results": {"notes": ["The states at the Fermi level are averaged over about 0.1 eV. Its bands overlap so little that this average may be what gives it most of them, so they and the Sommerfeld coefficient are only rough.", "Through its 6 S, U shares edges with 6 U. That count leaves out Fr.", "The formation energy is relative to bcc Fr (a calculated form, as the solid has never been made), α-U and orthorhombic S₈.", "No energy above the hull was calculated in this method.", "The magnetic order is undecided, since the lowest states are too close to rank with confidence.", "Any gap is under 0.05 eV, as the valence and conduction bands touch or nearly do. Spin–orbit coupling, which is left out, splits the 5f bands of uranium, and DFT can miss strong correlation in them, so the real states at the Fermi level may be quite different.", "Its bands, in r²SCAN+rVV10, touch or overlap only slightly, and that functional can close a real gap.", "The f electrons can settle in several states here, and a plain start needn't reach the lowest. So after a first relaxation and search of the magnetic orders, the DFT code searched for it, on coarse settings and with no symmetry imposed. The r²SCAN+rVV10 structure and order were then found again, starting from that search's orbitals, which may have less symmetry than the structure that is given. A lower state may still exist, as in a larger cell. Each search of the orbitals was also tried with a negligible U, of 10⁻⁶ eV, which can change where it ends. The crystal isn't compared with competing phases, since their orbitals weren't searched in that way. The ground state wasn't run with spin–orbit coupling, since such a run can't be started from chosen orbitals here."]}, "run_times": {"relaxation_and_ground_state": ["r²SCAN+rVV10 single point, 19 runs: from 31 s (8 atoms, 243 k-points, light settings) to 37 min (8 atoms, 432 k-points, spin-polarised) on 4 vCPUs (Intel Xeon), summing to 4.1 h.", "r²SCAN+rVV10 single point, 12 runs (spin-polarised): from 35 s (8 atoms, 400 k-points, light settings) to 32 min (32 atoms, 54 k-points, light settings) on 16 vCPUs, summing to 95 min.", "r²SCAN+rVV10 single point, 3 runs (8 atoms, spin-polarised): from 3.0 min (98 k-points) to 33 min (432 k-points) on 8 vCPUs (Intel Xeon), summing to 41 min.", "r²SCAN+rVV10 relaxation, 6 runs (spin-polarised): from 1.7 min (8 atoms, 243 k-points, 4 steps) to 71 min (16 atoms, 216 k-points, 3 steps) on 16 vCPUs (Intel Xeon), summing to 2.8 h.", "r²SCAN+rVV10 search for the lowest filling of the orbitals, 2 runs (8 atoms, 16 k-points, spin-polarised, light settings): 53 s to 2.9 min each on 8 vCPUs (Intel Xeon).", "r²SCAN+rVV10 search for the lowest filling of the orbitals, 4 runs (8 atoms, spin-polarised, light settings): from 57 s (12 k-points) to 97 s (16 k-points) on 4 vCPUs (Intel Xeon), summing to 5.1 min.", "r²SCAN+rVV10 single point with band energies (8 atoms, 432 k-points, bands at 514 k-points, spin-polarised): 8.9 min on 16 vCPUs (Intel Xeon).", "r²SCAN+rVV10 single point with band energies, 4 runs (8 atoms, 432 k-points, spin-polarised): from 24 min (bands at 45 k-points) to 32 min (bands at 15 k-points) on 4 vCPUs (Intel Xeon), summing to 1.8 h.", "Together these used 102 vCPU-hours."]}}